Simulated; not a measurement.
{"molecule": "SbH2(NEtMe)", "what": "The cross section and rate for the ionisation of (ethylmethylamido)dihydridoantimony by electrons, with its polarisability, in the gas", "formula": "C3H10NSb", "ligands": {"NEtMe": "ethylmethylamido"}, "about": "Each species is calculated as one molecule in vacuum, in its lowest form found. Molecules are chosen to fill series, and some have never been made.", "series": ["The ions of MH2(NEtMe), in the gas", "The ions of Sb(NEtMe)X2, in the gas", "The ions of SbH2X, in the gas", "The ions of SbH₃₋ₙ(NEtMe)ₙ, in the gas"], "method": {"structure": "The lowest form found of the neutral, a singlet, from starts that the learned potential OrbMol-v2 proposed. It was relaxed in ωB97X-D3(BJ), in PySCF.", "cross_section": "The binary-encounter-Bethe (BEB) model of Kim and Rudd (Phys. Rev. A 50, 3954), a formula with no fitted constant, on the binding and kinetic energies of Hartree–Fock orbitals from PySCF 2.15.1. Those are in def2-TZVP. The level with the largest share (62%) of the orbital that ωB97X-D3(BJ)'s ion lacks is moved to ωB97M-V's vertical ionisation energy, as is any that lies above that, and the others keep Hartree–Fock's energies, which are often too deep. The rates depend strongly on those levels, so they're rougher than the peak. It's the total over all the ions that a collision gives, but leaves out excitation followed by autoionisation. Orbitals of like energies are listed together. Atoms beyond Ne have that basis uncontracted, and SBKJC core potentials, after Huo and Kim (Chem. Phys. Lett. 319, 576). Ionisation from those cores is left out.", "on_G₀W₀'s_levels": "The same sum, on ωB97X-D3(BJ)'s orbitals in that basis, with their binding energies from PySCF's G₀W₀ (density-fitted, by analytic continuation), and with no level moved. Each estimates a band of the photoelectron spectrum, without spin–orbit coupling, though beyond about 20 eV a real band often breaks up into satellites. Levels that DFT puts deeper than 40 eV only keep DFT's energies, and are marked so. A level's make-up is Löwdin's, in the free atoms' orbitals.", "dipole_and_polarisability": "ωB97M-V without its VV10 term, in PySCF, with all electrons in x2c-TZVPPall and diffuse functions. The polarisability is the electronic part alone, from the dipole in small static fields."}, "checks_against_measurements": ["On 13 measured peak cross sections of main-group molecules (etchants, CO2 and halides of Si, Ga, Ge and Sn), BEB on Hartree–Fock's levels is off by a mean of 1.54 Å² (20.6%), and it misses the limits that were set beforehand (20% in values, 50% in their differences, and 85% of those with the right sign). Its mean signed error is -9.8%, and its largest is 3.71 Å². Its differences between related molecules are 38% off, and 10 of the 11 that are clearly not zero have the right sign. On those 13, BEB on G₀W₀'s levels is off by 22.7%, and misses the limits too. On 7 more (alcohols, oxides of nitrogen and C2H2), which are too few to judge, the two are off by 12.5% and 20.6%, or 16.1% and 19.5% with a rough value for SiMe4.", "The rates, and the cross sections away from the peak, aren't checked.", "On 240 measured photoelectron bands up to 20 eV, of 50 small closed-shell molecules with no metal (matched in order), G₀W₀ is off by a mean of 0.24 eV (1.6%) and at most 1.0 eV, which passes the limit of 3% that was set beforehand. On 58 measured first bands of closed shells, many with heavy atoms, G₀W₀ is off by a mean of 0.15 eV (1.3%) and at most 0.5 eV, which passes the limit of 3% that was set beforehand. Radicals' aren't checked.", "On 16 measured polarisabilities (of hydrides, halides, three metallocenes and OsO4), ωB97M-V is off by a mean of 0.31 Å³ (3.6%), which passes the limit of 6% that was set beforehand, as do its trends. It had no case like this one, so this counts as unchecked."], "vertical_ionisation_energy_eV": {"ωB97M-V": 8.12, "PBE0-D3(BJ)": 7.98, "r²SCAN-D4": 7.9, "B2GP-PLYP-D3(BJ)": 8.12, "CCSD(T)": 8.21}, "Hartree–Fock_orbitals_[binding_eV,kinetic_eV,electrons]": [[9.4, 30.2, 2, "moved to the ionisation energy"], [9.6, 25.3, 2], [12.3, 27.2, 2], [12.6, 19.3, 2], [13.3, 32.4, 2], [14.0, 30.2, 2], [14.9, 29.0, 4], [16.0, 30.2, 2], [17.0, 25.6, 4], [19.7, 20.9, 2], [22.1, 30.2, 2], [24.5, 36.5, 2], [27.3, 37.0, 2], [32.3, 45.0, 2], [305.8, 436.0, 6], [422.9, 601.9, 2]], "BEB_cross_section_Å²": {"10 eV": 0.502, "12 eV": 1.28, "15 eV": 2.92, "20 eV": 6.39, "30 eV": 11.4, "50 eV": 15.2, "70 eV": 15.8, "100 eV": 15.1, "200 eV": 11.7, "500 eV": 6.69, "1000 eV": 4.02}, "its_peak": {"eV": 68, "Å²": 15.8}, "BEB_rate_coefficient_for_Maxwellian_electrons_m³_per_s": {"kT = 2 eV": {"value": 6.9e-16, "with_the_methods'_highest_and_lowest_ionisation_energies": [6.7e-16, 7.6e-16]}, "kT = 3 eV": {"value": 4.5e-15, "with_the_methods'_highest_and_lowest_ionisation_energies": [4.4e-15, 4.7e-15]}, "kT = 5 eV": {"value": 2.5e-14, "with_the_methods'_highest_and_lowest_ionisation_energies": [2.5e-14, 2.6e-14]}, "kT = 10 eV": {"value": 1.2e-13, "with_the_methods'_highest_and_lowest_ionisation_energies": [1.2e-13, 1.2e-13]}}, "on_G₀W₀'s_levels": {"G₀W₀_levels_[binding_eV,kinetic_eV,electrons,make-up]": [[8.4, 42.7, 2, "68% N 2p"], [9.5, 15.5, 2, "62% Sb 5p"], [11.6, 30.6, 2, "35% H 1s, 23% C 2p"], [12.0, 16.4, 2, "54% H 1s, 34% Sb 5p"], [12.6, 32.6, 2, "46% C 2p, 37% H 1s"], [13.2, 30.7, 2, "60% C 2p, 31% H 1s"], [14.0, 29.6, 4, "55% C 2p, 31% H 1s"], [14.8, 30.5, 2, "54% C 2p, 21% H 1s"], [15.7, 27.9, 2, "51% C 2p, 22% H 1s"], [15.9, 24.8, 2, "52% C 2p, 28% H 1s"], [18.0, 26.0, 2, "31% H 1s, 25% Sb 5s"], [19.7, 26.0, 2, "26% H 1s, 23% Sb 5s"], [21.8, 37.2, 2, "37% C 2s, 30% H 1s"], [23.9, 38.0, 2, "53% C 2s, 27% H 1s"], [27.5, 45.4, 2, "42% N 2s, 27% C 2s"], [279.9, 435.5, 6, "99% C 1s", "DFT's"], [391.8, 601.4, 2, "100% N 1s", "DFT's"]], "BEB_cross_section_Å²": {"10 eV": 0.372, "12 eV": 1.18, "15 eV": 3.24, "20 eV": 7.22, "30 eV": 12.7, "50 eV": 16.6, "70 eV": 17.1, "100 eV": 16.3, "200 eV": 12.5, "500 eV": 7.16, "1000 eV": 4.29}, "its_peak": {"eV": 66, "Å²": 17.1}, "BEB_rate_coefficient_for_Maxwellian_electrons_m³_per_s": {"kT = 2 eV": 6.5e-16, "kT = 3 eV": 4.6e-15, "kT = 5 eV": 2.7e-14, "kT = 10 eV": 1.3e-13}, "agreement": "Its first level, at 8.44 eV, is 4% above ωB97M-V's vertical ionisation energy. Its peak is 9% above that on Hartree–Fock's levels, and its rate at kT = 3 eV is 4% above theirs."}, "in_ωB97M-V": {"dipole_moment_D": 0.68, "mean_polarisability_Å³": 13.5}, "atoms_in_ωB97X-D3(BJ)_Å": "Sb 0.000 0.000 0.000; H -1.234 0.883 -0.781; H 0.458 1.394 0.898; C 3.536 -0.187 -0.421; C 2.491 -0.629 -1.448; N 1.296 0.205 -1.532; C 1.530 1.548 -2.034; H 3.913 0.826 -0.635; H 4.399 -0.872 -0.419; H 3.111 -0.179 0.597; H 2.954 -0.664 -2.452; H 2.171 -1.661 -1.221; H 2.115 1.501 -2.970; H 2.074 2.207 -1.327; H 0.568 2.032 -2.263", "run_times": ["ωB97X-D3(BJ) relaxations of a neutral species, with its vibrations, and its single points in four functionals and with spin–orbit coupling, and its ions at that structure, its Hartree–Fock orbitals and its dipole in small fields, in PySCF (15 atoms): 422 s on 8 vCPUs (AMD EPYC).", "ωB97X-D3(BJ) single points of a neutral and its cation, with the neutral's Hartree–Fock orbitals and G0W0 levels, in PySCF (15 atoms): 69 s on 4 vCPUs (AMD EPYC)."]}